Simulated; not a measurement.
{"material": "MgCu₂ on O-terminated diamond(001)", "family": "contacts to diamond", "design": {"semiconductor": "diamond", "face": "(001)", "contact": "MgCu2", "termination": "O"}, "name": "MgCu₂ on O-terminated diamond(001)", "semiconductor": "diamond", "semiconductor_face": "(001)", "contact": "MgCu2", "contact_structure": "relaxed from COD 1524810", "contact_space_group": "Fd-3m", "spin": "none, so any magnetic order is left out", "terminating_element": "O", "segregated_element": null, "method": "Periodic cells of alternating semiconductor and contact, each with two interfaces and its own orientation of the contact, which takes the strain. The learned potential PET-MAD chose each cell's endings and arrangement. Our DFT code then relaxed all but the semiconductor's middle in r²SCAN (PAW, 480 eV). A barrier joins r²SCAN's Fermi level to the bulk's HSE06 band edges through the electrostatic potential in that middle, with spin–orbit coupling in the valence edge. It and the interface energy are means of the cell's two interfaces. The interface energy is against the bulk semiconductor and the strained contact, whose strain energy is the learned potential's, at the chemical potentials given, which are in the middle of any range that is left free, and against the pure element for any added atoms. That with no reservoir has each cell at the potentials that favour it least, of those that the two crystals allow. A relaxation has settled once its forces are under 0.12 eV/Å and the next step promises under 0.03 eV, or once they are under 0.35 eV/Å and two steps have gained under 0.03 eV.", "check_against_measurements": {"summary": "This method failed its comparison with measurements on such contacts. Against published hole barriers of 38 contacts on bare or terminated diamond, it was 0.62 eV off (root mean square), and 0.31 eV too high on average. The difference between two contacts or terminations was 0.66 eV off, which ties with the 0.67 eV of predicting none. Compounds and interface energies are unchecked. That comparison came before terminated faces were made to keep their order, and a rerun of most of those cases was no better. The calculated gap is 5.30 eV, against a measured 5.47 (as quoted by Baumann and Nemanich, Journal of Applied Physics 83, 2072, 1998). So these values are this method's, and aren't known to be a real contact's.", "properties": {}}, "notes": ["with one cell, the barrier is that of the arrangement found, and another search could give a different one", "the interface energy includes the added atoms' binding, against their own gas or crystal, so it can be negative", "every interface is clean and at 0 K; the search lets the outer 3 to 4 Å of each crystal mix, which for a reactive metal can take up most or all of the contact, as that may be only 11 Å thick", "the search is short and can miss the lowest arrangement, and the barriers have no image lowering or band bending", "the k-mesh is shifted to leave out the zone's centre, so states at a band's very edge aren't sampled; a negative barrier means that the Fermi level lies in the band, and its size is rough", "VASP supplied the band edges' small steps from the k-mesh to the true extrema, and the spin–orbit shift", "each face has one terminating atom for each of its outer atoms, and the search favoured arrangements that keep that layer on it under the contact"], "electron_barrier_eV": 4.21, "hole_barrier_eV": 1.08, "hse06_band_gap_eV": 5.3, "interface_energy_J_per_m2": -3.98, "interface_energy_with_no_reservoir_J_per_m2": -3.92, "values_are": "means over the cells", "cells_without_a_result": 0, "barrier_standard_error_eV": 0.52, "barrier_standard_error_is": "from the 0.52 eV by which such a contact's cells usually scatter", "chemical_potentials_against_the_elements_eV": {"C": 0.0, "Mg": -0.19, "Cu": -0.1}, "cells": [{"contact_face": "(100)", "contact_strains_percent": [2.4, 2.4], "area_angstrom2": 25.4, "formula": "C88Cu16Mg9O8", "electron_barrier_eV": 4.21, "hole_barrier_eV": 1.08, "interface_energy_J_per_m2": -3.98, "rough_electron_barriers_at_the_semiconductors_upper_and_lower_faces_from_the_field_in_its_middle_eV": [4.28, 4.14], "k_mesh": [6, 6, 1], "largest_force_eV_per_angstrom": 0.102, "relaxation_settled": true, "thickest_mixed_layer_angstrom": 0.0, "contact_atoms": 25, "contact_atoms_over_3.6_angstrom_from_the_semiconductors": 17, "structure_from_the_learned_potential": {"lattice_angstrom": [[5.035, 0.0, 0.0], [0.0, 5.035, 0.0], [2.533, -1.249, 35.948]], "species": ["Cu", "Cu", "Cu", "Cu", "Mg", "Mg", "O", "O", "O", "O", "C", "C", "C", "C", "C", "C", "C", "C", "C", "C", "C", "C", "C", "C", "C", "C", "C", "C", "C", "C", "C", "C", "C", "C", "C", "C", "C", "C", "C", "C", "C", "C", "C", "C", "C", "C", "C", "C", "C", "C", "C", "C", "C", "C", "C", "C", "C", "C", "C", "C", "C", "C", "C", "C", "C", "C", "C", "C", "C", "C", "C", "C", "C", "C", "C", "C", "C", "C", "C", "C", "C", "C", "C", "C", "C", "C", "C", "C", "C", "C", "C", "C", "C", "C", "C", "C", "C", "C", "O", "O", "O", "O", "Mg", "Mg", "Cu", "Cu", "Cu", "Cu", "Mg", "Cu", "Cu", "Mg", "Cu", "Cu", "Mg", "Cu", "Cu", "Mg", "Cu", "Cu", "Mg"], "cartesian_positions_angstrom": [[1.262, 2.517, -13.393], [3.773, 2.516, -13.396], [2.518, 3.764, -11.743], [2.517, 1.272, -11.743], [5.04, 5.037, -10.961], [5.041, 2.519, -10.859], [3.787, 3.787, -10.141], [3.786, 1.25, -10.141], [1.257, 3.789, -10.136], [1.258, 1.248, -10.135], [1.71, 3.777, -8.84], [3.345, 1.259, -8.839], [1.713, 1.258, -8.839], [3.342, 3.784, -8.84], [3.705, 5.038, -8.019], [1.349, 5.035, -8.019], [1.349, 2.518, -8.017], [3.701, 2.523, -8.02], [5.043, 5.039, -7.197], [0.007, 2.523, -7.192], [2.528, 5.039, -7.048], [2.525, 2.524, -7.044], [0.007, 3.784, -6.27], [5.039, 1.26, -6.27], [2.526, 3.783, -6.186], [2.522, 1.262, -6.186], [1.255, 1.263, -5.341], [3.794, 3.774, -5.337], [1.258, 3.776, -5.337], [3.788, 1.263, -5.339], [1.245, 2.518, -4.447], [3.788, 5.038, -4.451], [1.246, 0.005, -4.451], [3.79, 2.518, -4.444], [2.518, 2.518, -3.561], [2.518, 0.0, -3.561], [0.0, 2.518, -3.561], [0.0, 0.0, -3.561], [2.518, 3.777, -2.67], [2.518, 1.259, -2.67], [0.0, 3.777, -2.67], [0.0, 1.259, -2.67], [3.777, 1.259, -1.78], [3.777, 3.777, -1.78], [1.259, 1.259, -1.78], [1.259, 3.777, -1.78], [3.777, 2.518, -0.89], [3.777, 5.036, -0.89], [1.259, 2.518, -0.89], [1.259, 5.036, -0.89], [0.0, 0.0, 0.0], [0.0, 2.518, 0.0], [2.518, 0.0, 0.0], [2.518, 2.518, 0.0], [0.0, 1.259, 0.89], [0.0, 3.777, 0.89], [2.518, 1.259, 0.89], [2.518, 3.777, 0.89], [1.259, 3.777, 1.78], [1.259, 1.259, 1.78], [3.777, 3.777, 1.78], [3.777, 1.259, 1.78], [1.259, 0.0, 2.67], [1.259, 2.518, 2.67], [3.777, 0.0, 2.67], [3.777, 2.518, 2.67], [2.518, 2.518, 3.561], [2.518, 0.0, 3.561], [5.036, 2.518, 3.561], [5.036, 0.0, 3.561], [2.511, 1.258, 4.441], [2.513, 3.778, 4.44], [-0.003, 3.776, 4.454], [5.032, 1.258, 4.454], [1.268, 1.258, 5.337], [1.27, 3.775, 5.337], [3.758, 3.775, 5.336], [3.756, 1.26, 5.337], [1.271, -0.004, 6.227], [3.763, 5.034, 6.225], [1.268, 2.519, 6.227], [3.757, 2.517, 6.227], [-0.002, -0.003, 7.07], [5.03, 2.521, 7.067], [2.517, 0.002, 7.164], [2.514, 2.526, 7.166], [5.028, 1.259, 7.921], [5.035, 3.778, 7.933], [2.52, 3.782, 8.095], [2.515, 1.262, 8.085], [1.179, 3.778, 8.91], [1.166, 1.261, 8.896], [3.858, 1.262, 8.898], [3.858, 3.779, 8.914], [0.814, 5.032, 9.722], [0.812, 2.526, 9.722], [4.221, 0.002, 9.72], [4.221, 2.523, 9.72], [1.21, 0.035, 11.034], [3.817, 0.034, 11.032], [1.214, 2.487, 11.034], [3.815, 2.487, 11.033], [2.515, 1.26, 11.657], [-0.004, 1.26, 12.162], [1.28, 3.779, 12.557], [3.779, 3.78, 12.554], [2.534, 0.008, 14.206], [2.534, 2.531, 14.212], [5.05, 3.782, 14.864], [3.794, 1.266, 15.845], [1.275, 1.266, 15.844], [2.533, 3.784, 16.707], [5.052, 0.002, 17.521], [5.053, 2.53, 17.522], [2.533, 1.264, 18.375], [1.272, 3.785, 19.24], [3.8, 3.785, 19.241], [5.05, 1.265, 20.056], [2.534, 2.522, 20.91], [2.535, 0.013, 20.91], [5.054, 3.784, 21.909]]}, "structure_relaxed_in_r2scan": {"lattice_angstrom": [[5.035, 0.0, 0.0], [0.0, 5.035, 0.0], [2.543, -1.251, 35.962]], "species": ["Cu", "Cu", "Cu", "Cu", "Mg", "Mg", "O", "O", "O", "O", "C", "C", "C", "C", "C", "C", "C", "C", "C", "C", "C", "C", "C", "C", "C", "C", "C", "C", "C", "C", "C", "C", "C", "C", "C", "C", "C", "C", "C", "C", "C", "C", "C", "C", "C", "C", "C", "C", "C", "C", "C", "C", "C", "C", "C", "C", "C", "C", "C", "C", "C", "C", "C", "C", "C", "C", "C", "C", "C", "C", "C", "C", "C", "C", "C", "C", "C", "C", "C", "C", "C", "C", "C", "C", "C", "C", "C", "C", "C", "C", "C", "C", "C", "C", "C", "C", "C", "C", "O", "O", "O", "O", "Mg", "Mg", "Cu", "Cu", "Cu", "Cu", "Mg", "Cu", "Cu", "Mg", "Cu", "Cu", "Mg", "Cu", "Cu", "Mg", "Cu", "Cu", "Mg"], "cartesian_positions_angstrom": [[1.252, 2.516, -13.4], [3.763, 2.515, -13.403], [2.507, 3.763, -11.749], [2.507, 1.27, -11.749], [5.03, 5.035, -10.966], [5.03, 2.517, -10.866], [3.773, 3.786, -10.15], [3.772, 1.248, -10.15], [1.25, 3.786, -10.146], [1.25, 1.248, -10.146], [1.698, 3.78, -8.842], [3.327, 1.254, -8.844], [1.697, 1.256, -8.843], [3.328, 3.778, -8.844], [3.69, 5.034, -8.02], [1.339, 5.035, -8.02], [1.339, 2.518, -8.023], [3.69, 2.515, -8.024], [5.033, 5.034, -7.21], [-0.004, 2.516, -7.211], [2.514, 5.033, -7.038], [2.514, 2.516, -7.04], [-0.004, 3.775, -6.285], [5.033, 1.257, -6.286], [2.514, 3.774, -6.185], [2.516, 1.256, -6.185], [1.244, 1.258, -5.342], [3.785, 3.776, -5.343], [1.243, 3.776, -5.343], [3.787, 1.258, -5.342], [1.246, 2.517, -4.452], [3.79, 5.035, -4.451], [1.246, -0.002, -4.451], [3.79, 2.517, -4.452], [2.518, 2.518, -3.561], [2.518, 0.0, -3.561], [0.0, 2.518, -3.561], [0.0, 0.0, -3.561], [2.518, 3.777, -2.67], [2.518, 1.259, -2.67], [0.0, 3.777, -2.67], [0.0, 1.259, -2.67], [3.777, 1.259, -1.78], [3.777, 3.777, -1.78], [1.259, 1.259, -1.78], [1.259, 3.777, -1.78], [3.777, 2.518, -0.89], [3.777, 5.036, -0.89], [1.259, 2.518, -0.89], [1.259, 5.036, -0.89], [0.0, 0.0, 0.0], [0.0, 2.518, 0.0], [2.518, 0.0, 0.0], [2.518, 2.518, 0.0], [0.0, 1.259, 0.89], [0.0, 3.777, 0.89], [2.518, 1.259, 0.89], [2.518, 3.777, 0.89], [1.259, 3.777, 1.78], [1.259, 1.259, 1.78], [3.777, 3.777, 1.78], [3.777, 1.259, 1.78], [1.259, 0.0, 2.67], [1.259, 2.518, 2.67], [3.777, 0.0, 2.67], [3.777, 2.518, 2.67], [2.518, 2.518, 3.561], [2.518, 0.0, 3.561], [5.036, 2.518, 3.561], [5.036, 0.0, 3.561], [2.519, 1.259, 4.447], [2.52, 3.777, 4.447], [0.001, 3.777, 4.456], [5.036, 1.259, 4.456], [1.273, 1.259, 5.341], [1.273, 3.777, 5.342], [3.765, 3.777, 5.343], [3.765, 1.259, 5.343], [1.272, 0.0, 6.232], [3.763, 5.035, 6.233], [1.273, 2.518, 6.232], [3.764, 2.518, 6.233], [0.0, -0.002, 7.074], [5.037, 2.518, 7.074], [2.517, -0.003, 7.174], [2.518, 2.517, 7.175], [5.038, 1.258, 7.926], [5.036, 3.776, 7.932], [2.518, 3.775, 8.102], [2.518, 1.257, 8.097], [1.182, 3.775, 8.918], [1.177, 1.258, 8.909], [3.86, 1.257, 8.905], [3.854, 3.775, 8.916], [0.814, 5.028, 9.731], [0.814, 2.523, 9.731], [4.22, -0.007, 9.729], [4.221, 2.522, 9.729], [1.212, 0.032, 11.047], [3.819, 0.032, 11.045], [1.213, 2.484, 11.048], [3.819, 2.484, 11.046], [2.516, 1.258, 11.665], [-0.002, 1.257, 12.175], [1.28, 3.777, 12.564], [3.78, 3.777, 12.56], [2.534, 0.004, 14.212], [2.535, 2.528, 14.218], [5.05, 3.779, 14.874], [3.793, 1.263, 15.853], [1.276, 1.263, 15.852], [2.533, 3.781, 16.712], [5.052, -0.001, 17.527], [5.053, 2.528, 17.528], [2.533, 1.261, 18.382], [1.272, 3.782, 19.246], [3.8, 3.782, 19.248], [5.05, 1.262, 20.063], [2.534, 2.518, 20.914], [2.535, 0.011, 20.914], [5.054, 3.781, 21.913]]}}], "notes_on_the_results": {"notes": ["the search could add or remove atoms at the chemical potentials given, as if from a reservoir, and the interface energy includes what that gained; had the two crystals been their only source, with pure elements left over, the same cells would give −3.92 J/m², or less if those elements reacted in turn"]}, "run_times": ["structure search with the learned potential PET-MAD (121 atoms): 947 s on 16 vCPUs (AMD EPYC).", "r²SCAN relaxation in our DFT code (121 atoms): 125 s on 16 vCPUs (AMD EPYC).", "r²SCAN single point in our DFT code (121 atoms): 622 s on 16 vCPUs (Intel Xeon)."]}